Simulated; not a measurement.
{"formula": "FeRu3", "space_group": "Pmm2", "property": "altermagnetism and spin splitting", "method": {"name": "r²SCAN", "program": "dft", "known_error": "Its classing of a given order agreed with a second analysis for all 137 antiferromagnets in our tests, so it is as sure as the calculated order and structure."}, "notes": ["The remaining notes are on the crystal's structure and ground state.", "r²SCAN puts the magnetic metals Cr, Fe and Co too low in energy beside many of their compounds, so one that has been made can seem unstable, most of all where that element is among its competing phases.", "r²SCAN can give a metal moments that are too large, or that the real one lacks, and can choose the wrong order."], "structure": {"cell": {"a": 2.709, "b": 4.218, "c": 4.599}, "sites": [["Fe", "1a", 0, 0, 0], ["Ru", "1b", 0, 0.5, 0.3378], ["Ru", "1c", 0.5, 0, 0.507], ["Ru", "1d", 0.5, 0.5, 0.8481]], "relaxed_in": "r²SCAN", "starting_structure": "a calculated one from the Alexandria database"}, "values": {"is_altermagnet": false, "largest_spin_moment_within_a_sphere_μB": 2.8}, "ground_state": {"method": "r²SCAN", "program": "dft", "energy_above_hull_meV_per_atom": 78, "magnetic_order": "antiferromagnetic"}, "notes_on_the_results": {"notes": ["In the calculated order, spins are opposed in all of the Fe–Fe pairs at 2.71 Å. The real crystal's pattern can be another.", "It isn't an altermagnet, since a translation takes one spin's atoms to the other's, which makes the two spins' bands the same at every k-point. None of the orders that were searched is one."]}}